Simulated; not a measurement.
{"property": "adsorption energy", "adsorbate": "MoO2Cl2", "adsorbate_name": "dichlorodioxomolybdenum", "adsorbate_formula": "Cl2MoO2", "surface": "bare rutile TiO₂(110)", "series": ["Adsorption of compounds of Mo on bare rutile TiO₂(110), changing the ligands", "Adsorption of MoO2Cl2 on the bare (110) faces of rutile oxides, changing the metal", "Adsorption of MoO2Cl2 on bare TiO₂ and SrTiO₃, changing the form and face", "Adsorption of MoO2Cl2 on rutile TiO₂(110), changing how the surface is ended"], "definition": "The energy of the slab with one adsorbate, less those of the relaxed clean slab and the free adsorbate, so that a negative one means binding. It has no zero-point, thermal or spin–orbit term.", "method": "Plane-wave PAW DFT, with a dipole correction and Gaussian smearing of 0.01 eV, extrapolated to none. r²SCAN+rVV10 relaxed the slabs at a cutoff of 570 eV with a shifted 2×2 mesh. rev-vdW-DF2, RPBE-D3, HSE06-D3 and ωB97M-V are self-consistent single points on those structures, at 510 eV (570 for ωB97M-V). D3 is the dftd3 library's, with zero damping for RPBE and Becke–Johnson damping for HSE06. The free adsorbate is in a box, at Γ. The DFT code's cutoffs are the middle of a smooth edge, and its single points have its search for lower electronic states. The slab's runs have no spin, and that with the adsorbate was tested for a magnetic state.", "slab": "The slab was cut from the bulk crystal, with 3 trilayers, of which the lowest is held. Its back has split water, which stands in for the crystal below. Its cell has 78 O, 12 H and 36 Ti, and one adsorbate on one side, which is 0.87 per nm².", "search": "The learned potential PET-MAD with D3 and another learned potential proposed poses from 208 starts and 48 further moves. DFT took a few steps in 10 trials, and went on to relax 5. The search was for the whole molecule, and didn't look for its reactions, whose products may lie much lower. Starts were put in contact, so a barrier may lie between the gas and a structure here.", "known_errors": "Against 25 measured energies of small molecules on bare MgO, TiO₂ and ZnO, r²SCAN+rVV10 passed our check. It missed them by 0.12 eV on average (20% of their mean), always binding too strongly, and changes between like cases by 0.08 eV (23%). The other methods' errors in the energies were 9% in rev-vdW-DF2, 17% in RPBE-D3, 24% in HSE06-D3 and 19% in ωB97M-V. None of those adsorbates had Cl or Mo, so this case counts as unchecked. In 76 adsorptions of molecules on silicon and, less often, its oxide and nitride, mostly weak ones, the mean differences from our values corrected to CCSD(T) were 8% (0.05 eV) for r²SCAN+rVV10, 10% for rev-vdW-DF2, 12% for ωB97M-V, 15% for RPBE-D3 and 17% for HSE06-D3. In 70 random cases, two searches that were at least as thorough as this one differed by over 0.05 eV in five (by up to 1.2 eV, or about 50%), and in a sixth only one of them found a minimum with the molecule whole. So a lower structure is missed in a few per cent or more. In 25 cases, 1.3 to 2 times the area moved the energy by 0.02 eV on average (1%), and 0.19 at most. In 27 cases on nine crystalline faces, a slab half as thick again moved it by 0.01 eV on average (1%) and 0.08 at most, but on rutile TiO₂(110) the thickness moved it by up to 0.3 eV (12%).", "notes": ["Binding on this face swings with the number of layers. On the bare slab, split water is bound about 0.1 eV (8%) more strongly than the mean for six and seven layers, and NH₃ within 2% of it. The slab's highest filled level lies in its lower half, about 0.3 eV inside the upper half's gap."], "adsorption_energy_eV": {"r²SCAN+rVV10": -1.51, "rev-vdW-DF2": -1.23, "RPBE-D3": -1.32, "HSE06-D3": -1.7, "ωB97M-V": -1.39}, "agreement": "The 5 functionals agree on the sign. They span 0.47 eV, or 31% of r²SCAN+rVV10's value.", "lower_product_from_another_start": {"about": "So in r²SCAN+rVV10 the whole adsorbate is at best metastable. The barrier to this wasn't calculated and may be high, and other products may lie lower.", "binding": "It is split into ClMoO2 (bonded to the surface's O and Ti) and Cl (bonded to the surface's Ti). Within the adsorbate 1 Mo–Cl bond opened. Within the slab 1 Ti–O bond opened.", "energy_from_the_same_zero_eV": {"r²SCAN+rVV10": -1.99, "rev-vdW-DF2": -1.65, "RPBE-D3": -1.86, "HSE06-D3": -2.26, "ωB97M-V": -2.01}}, "log10_of_the_desorption_rate_per_s": {"about": "Only an estimate, which takes the binding energy for the barrier. Its prefactor of 1e16 per second is assumed, and could be off by two or three powers of ten. Each 0.1 eV of error in the energy is about another, and r²SCAN+rVV10 mostly binds too strongly, so the true rate is probably higher, and may lie outside the range. A reaction may come first.", "150 °C": {"r²SCAN+rVV10": -2, "range_over_the_functionals": [-4, 1]}, "300 °C": {"r²SCAN+rVV10": 3, "range_over_the_functionals": [1, 5]}}, "in_r²SCAN+rVV10": {"geometry": {"about": "A bond here is a distance within 0.4 Å of the sum of two covalent radii, or 0.3 Å with H.", "binding": "1 of its O is bonded to 1 Ti of the surface; its Mo is bonded to 1 O of the surface.", "bonds_to_the_surface": {"adsorbate O (which had bonds to 1 Mo) to surface Ti (which had bonds to 5 O)": {"ang": [1.82], "bond_index_ICOBI": [0.98]}, "adsorbate Mo (which had bonds to 2 Cl and 2 O) to surface O (which had bonds to 2 Ti)": {"ang": [1.9], "bond_index_ICOBI": [0.82]}}, "height_of_its_lowest_O_over_the_outermost_O_ang": 0.73, "its_most_changed_bonds_free_and_adsorbed_ang": {"Mo–O": [[1.675, 1.897], [1.675, 1.657]], "Mo–Cl": [[2.249, 2.321], [2.249, 2.285]]}, "largest_move_in_the_slab_but_for_H_ang": {"Ti": 0.42}, "shortest_distance_to_its_periodic_images_ang": 7.95}, "parts_of_the_energy_eV": {"straining_the_slab": 2.54, "straining_the_adsorbate": 2.62, "joining_the_two_in_those_shapes": -6.67}, "rVV10's_term_within_the_whole_eV": -0.44, "bader_charges_e": {"net_on_the_adsorbate's_atoms": -0.05, "at_its_closest_bonds_before_and_after": {"adsorbate O (which had bonds to 1 Mo)": [-0.75, -1.02], "surface Ti (which had bonds to 5 O)": [2.33, 2.36], "adsorbate Mo (which had bonds to 2 Cl and 2 O)": [2.46, 2.61], "surface O (which had bonds to 2 Ti)": [-1.04, -1.16]}}, "dipole_of_the_free_adsorbate_debye": 1.22, "shift_of_the_vacuum_level_on_adsorption_eV": 0.5, "vibrations": {"about": "Harmonic and unscaled. The slab is fixed but for atoms bonded to the adsorbate (unless 6.5 or more times as heavy as their partner), so some modes are partly the slab's. The zero-point change is with all of it fixed. The adsorbed list has only modes with over 12% of their kinetic energy on the adsorbate, so it may lack the Mo–O stretching against the surface, in which mostly the slab's lighter atom moves. Modes against the surface are rough, and those under 100 cm⁻¹ aren't listed.", "free_per_cm": [1036, 1007, 458, 440, 344, 240, 207, 177, 117], "adsorbed_per_cm": [1046, 773, 591, 506, 438, 405, 382, 364, 343, 316, 282, 249, 237, 206, 165, 144, 106], "change_of_zero_point_energy_on_adsorption_eV": 0.03}, "other_relaxed_structures": [{"binding": "2 of its O are each bonded to 1 Ti of the surface.", "closest_bonds": ["adsorbate O (which had bonds to 1 Mo) to surface Ti (which had bonds to 5 O), 2.31 Å", "adsorbate O (which had bonds to 1 Mo) to surface Ti (which had bonds to 5 O), 2.32 Å"], "energy_from_the_same_zero_eV": -1.31}], "structure": {"about": "In Å, from the slab's nearest atom, with z along the outward normal.", "cell_ang": [[10.972, 0.0, 0.0], [3.312, 10.46, 0.0], [0.0, 0.0, 31.0]], "adsorbate": ["Mo 1.09 -1.83 2.73", "O 2.23 -0.96 3.56", "O 0.28 -0.42 1.75", "Cl -0.85 -1.94 3.93", "Cl 1.62 -3.95 3.50"], "nearest_atoms_of_the_slab": ["Ti 0.00 0.00 0.00", "O 1.78 -2.42 1.06", "O -0.52 -1.89 -0.30", "O 1.96 -0.06 -0.27", "O -1.95 0.13 -0.06", "O 0.47 1.90 -0.06", "O 4.24 -0.82 0.99", "O -0.49 -4.25 0.97", "Ti 0.61 -3.53 -0.26", "Ti 3.18 -1.63 -0.20", "Ti -2.41 -1.69 -0.44", "Ti 2.34 1.79 -0.44", "O 1.89 -5.05 -0.09", "O -1.94 2.65 1.03"]}}, "orbital_levels_from_the_vacuum_eV": {"about": "A thin slab's edges differ from a thick crystal's, and may be those of either face. An empty level within 1.2 eV of the vacuum is left out.", "r²SCAN+rVV10": {"clean_slab_over_the_whole_zone": {"highest_filled": -7.53, "lowest_empty": -5.3}, "free_adsorbate": {"highest_filled": -8.68, "lowest_empty": -4.51}, "clean_slab_on_the_mesh": {"highest_filled": -7.59, "lowest_empty": -5.22}, "with_the_adsorbate_on_the_mesh": {"highest_filled": -8.08, "lowest_empty": -5.93, "shares_of_those_on_the_adsorbate": [0.0, 0.72]}}, "HSE06": {"clean_slab_over_the_whole_zone": {"highest_filled": -8.26, "lowest_empty": -4.88}, "free_adsorbate": {"highest_filled": -9.54, "lowest_empty": -4.26}, "clean_slab_on_the_mesh": {"highest_filled": -8.33, "lowest_empty": -4.82}, "with_the_adsorbate_on_the_mesh": {"highest_filled": -8.8, "lowest_empty": -5.67, "shares_of_those_on_the_adsorbate": [0.9, 0.75]}}}, "runs_below": "They are those on the slab with its adsorbate, and any that ran out of memory. The references' had like inputs, and are left out with their warnings. The first steps were stopped after six on purpose, which the DFT code can call a failure.", "run_times": ["relaxations with a learned potential, and not DFT (131 atoms): 31 s on one shared H100.", "search for poses with the learned potential PET-MAD-S 1.6.0 and D3 (131 atoms): 1,520 s on 16 vCPUs (AMD EPYC).", "r²SCAN+rVV10 first steps from several poses in the DFT code, 3 runs (131 atoms): 512 to 956 s each on 8 vCPUs (AMD EPYC, Intel Xeon).", "r²SCAN+rVV10 relaxation, 5 runs (131 atoms): 127 to 586 s each on 8 vCPUs (AMD EPYC, Intel Xeon).", "r²SCAN+rVV10 forces at displaced structures, for vibrations, in the DFT code (131 atoms): 4,459 s on 8 vCPUs (AMD EPYC).", "r²SCAN+rVV10 single point, 3 runs (131 atoms): 341 to 928 s each on 16 vCPUs (AMD EPYC, Intel Xeon).", "rev-vdW-DF2 and RPBE single points, 2 runs (131 atoms): 115 to 169 s each on 8 vCPUs (AMD EPYC).", "HSE06 single point, 2 runs (131 atoms): 32 s each on one H200.", "ωB97M-V single point, 2 runs (131 atoms): 70 to 74 s each on one H200."]}